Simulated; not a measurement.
{"formula": "NaLiPbCl4", "space_group": "Imma", "property": "orbital make-up of the electronic states", "method": {"name": "r²SCAN+rVV10, with Löwdin's projections of the states", "program": "our DFT code", "known_error": "In our tests on 61 crystals, our DFT code and VASP agreed within 0.05 eV on a centre and 1 point on a share nine times in ten, but another choice of orbitals often changes a share by 10 to 60% of itself, and typically moves a centre by 0.1 eV, or by 0.3 for an early metal's d and 0.7 for a metal's p."}, "notes": ["Our DFT code projects the states on free atoms' orbitals, made orthogonal by Löwdin's method, and our own script averages over energy, so counts and shares are approximate.", "A shell's centre is the mean energy of the middle 80% of its filled states, over all its element's atoms, and its marks are the means around their 10% and 90% points. Its count includes its share of the bonds, so a formally empty shell has one too.", "Energies are from the valence-band top, and states are counted down to −17 eV. A shell may have gaps between its marks, so its centre is a mean and needn't be a level. Weight in a distant band can pull a mark far out, and the centre too.", "The shares of the highest filled and the lowest empty state are means over any states that are degenerate with them. Those within 0.3 eV can differ, since a flatter band nearby can outweigh that state.", "The rest of the states lies in shells that aren't named, such as most elements' outer s, or in no orbital, as between the atoms. Most metals' empty p shells aren't projected on, so their neighbours' counts and shares take in part of that weight.", "These states are calculated without spin–orbit coupling, which would split Pb 6p.", "The remaining notes are on the crystal's structure and ground state.", "Without spin–orbit coupling, the gap in r²SCAN+rVV10 of a halide of Tl or Pb is typically about 10% too narrow.", "With spin–orbit coupling a gap in r²SCAN+rVV10 is usually too narrow, so it needn't be nearer the real one than the gap without."], "values": {"filled_shells": {"Pb 6s": {"electrons_per_atom": 2.0, "centre_eV": -5.93, "lower_mark_eV": -7.5, "upper_mark_eV": -0.3}, "Pb 6p": {"electrons_per_atom": 1.3, "centre_eV": null, "lower_mark_eV": null, "upper_mark_eV": -2.1}, "Cl 3p": {"electrons_per_atom": 5.6, "centre_eV": -1.93, "lower_mark_eV": -3.0, "upper_mark_eV": -0.9}}, "shares_within_0.3_eV_of_the_valence_band_top_percent": {"Cl 3p": 79, "Pb 6s": 20, "the rest": 1}, "shares_within_0.3_eV_of_the_conduction_band_bottom_percent": {"Pb 6p": 67, "Cl 3p": 16, "the rest": 17}, "shares_of_the_highest_filled_state_percent": {"Cl 3p": 80, "Pb 6s": 19}, "shares_of_the_lowest_empty_state_percent": {"Pb 6p": 66, "Cl 3p": 17, "the rest": 16}}, "structure": {"cell": {"a": 7.827, "b": 8.139, "c": 11.246}, "sites": [["Na", "4c", 0.25, 0.25, 0.25], ["Li", "4e", 0, 0.25, 0.6389], ["Pb", "4a", 0, 0, 0], ["Cl", "8h", 0, 0.0055, 0.2543], ["Cl", "8i", 0.238, 0.25, 0.4983]], "relaxed_in": "r²SCAN+rVV10", "starting_structure": "a calculated one from the Alexandria database"}, "ground_state": {"method": "r²SCAN+rVV10", "program": "our DFT code", "energy_above_hull_meV_per_atom": 60, "magnetic_order": "none"}, "notes_on_the_results": {"notes": ["Part of Pb 6p lies far down, among the s bands, which pull its lower mark down to −14.2 eV, and can pull its centre too, which comes out at −4.41 eV, so neither is given as a value."]}, "run_times": {"this_property": ["Our DFT code, r²SCAN+rVV10 single point with density of states (14 atoms, 4×4×4 k-mesh, 9×9×9 k-mesh for the density of states): 34 s on 16 vCPUs (Intel Xeon)."]}}